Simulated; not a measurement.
{"formula": "C15H20Cl2SiZr", "space_group": "P-1", "property": "orbital make-up of the electronic states", "method": {"name": "r²SCAN+rVV10, with Löwdin's projections of the states", "program": "our DFT code", "known_error": "In our tests on 61 crystals, our DFT code and VASP agreed within 0.05 eV on a centre and 1 point on a share nine times in ten, but another choice of orbitals often changes a share by 10 to 60% of itself, and typically moves a centre by 0.1 eV, or by 0.3 for an early metal's d and 0.7 for a metal's p."}, "notes": ["Our DFT code projects the states on free atoms' orbitals, made orthogonal by Löwdin's method, and our own script averages over energy, so counts and shares are approximate.", "A shell's centre is the mean energy of the middle 80% of its filled states, over all its element's atoms, and its marks are the means around their 10% and 90% points. Its count includes its share of the bonds, so a formally empty shell has one too.", "Energies are from the valence-band top, and states are counted down to −12 eV, or −17 for Zr 4d, Si 3p, C 2p and Cl 3p. A shell may have gaps between its marks, so its centre is a mean and needn't be a level. Weight in a distant band can pull a mark far out, and the centre too.", "The shares of the highest filled and the lowest empty state are means over any states that are degenerate with them. Those within 0.3 eV can differ, since a flatter band nearby can outweigh that state.", "The rest of the states lies in shells that aren't named, such as most elements' outer s, or in no orbital, as between the atoms. Most metals' empty p shells aren't projected on, so their neighbours' counts and shares take in part of that weight.", "The remaining notes are on the crystal's structure and ground state.", "In a crystal of molecules, the gap in r²SCAN+rVV10 was typically 35 to 45% narrower than by G₀W₀ in our tests."], "structure": {"cell": {"a": 7.726, "b": 9.766, "c": 12.232, "alpha": 73.42, "beta": 77.12, "gamma": 67.69}, "sites": [["Zr", "2i", 0.1575, 0.0292, 0.2489], ["Si", "2i", 0.251, 0.3336, 0.2536], ["C", "2i", 0.0056, 0.2853, 0.1289], ["C", "2i", 0.0327, 0.3086, 0.2328], ["C", "2i", 0.089, 0.7534, 0.6781], ["C", "2i", 0.1339, 0.7846, 0.8467], ["C", "2i", 0.1592, 0.2818, 0.8116], ["C", "2i", 0.1928, 0.8075, 0.7275], ["C", "2i", 0.2243, 0.4108, 0.381], ["C", "2i", 0.3563, 0.0193, 0.3858], ["C", "2i", 0.3703, 0.2456, 0.8116], ["C", "2i", 0.3512, 0.4348, 0.1161], ["C", "2i", 0.389, 0.1257, 0.2828], ["C", "2i", 0.4254, 0.3868, 0.7575], ["C", "2i", 0.4373, 0.8713, 0.364], ["C", "2i", 0.4814, 0.1179, 0.7522], ["C", "2i", 0.4849, 0.0391, 0.1978], ["H", "2i", 0.077, 0.3754, 0.8542], ["H", "2i", 0.0988, 0.7596, 0.5873], ["H", "2i", 0.0819, 0.3129, 0.0448], ["H", "2i", 0.1258, 0.3167, 0.7234], ["H", "2i", 0.1806, 0.8189, 0.9083], ["H", "2i", 0.1151, 0.1838, 0.8553], ["H", "2i", 0.1401, 0.5313, 0.3682], ["H", "2i", 0.1587, 0.3494, 0.4577], ["H", "2i", 0.2946, 0.862, 0.6817], ["H", "2i", 0.2726, 0.5567, 0.0988], ["H", "2i", 0.2802, 0.0472, 0.4667], ["H", "2i", 0.3637, 0.3981, 0.3975], ["H", "2i", 0.346, 0.4754, 0.8052], ["H", "2i", 0.3918, 0.4333, 0.6691], ["H", "2i", 0.3495, 0.3917, 0.0432], ["H", "2i", 0.3998, 0.2055, 0.9012], ["H", "2i", 0.4335, 0.7679, 0.4256], ["H", "2i", 0.4241, 0.6379, 0.2436], ["H", "2i", 0.4733, 0.9161, 0.8918], ["H", "2i", 0.4976, 0.4199, 0.1188], ["Cl", "2i", 0.0261, 0.8422, 0.3806], ["Cl", "2i", 0.2184, 0.9311, 0.077]], "relaxed_in": "r²SCAN+rVV10", "starting_structure": "a measured one from the Crystallography Open Database"}, "values": {"filled_shells": {"Zr 4d": {"electrons_per_atom": 2.4, "centre_eV": null, "lower_mark_eV": null, "upper_mark_eV": -0.4}, "Si 3p": {"electrons_per_atom": 1.9, "centre_eV": null, "lower_mark_eV": null, "upper_mark_eV": -1.8}, "C 2p": {"electrons_per_atom": 3.2, "centre_eV": null, "lower_mark_eV": null, "upper_mark_eV": -1.1}, "H 1s": {"electrons_per_atom": 0.7, "centre_eV": -5.15, "lower_mark_eV": -10.3, "upper_mark_eV": -2.5}, "Cl 3p": {"electrons_per_atom": 5.5, "centre_eV": -2.11, "lower_mark_eV": -3.0, "upper_mark_eV": -0.9}}, "shares_within_0.3_eV_of_the_valence_band_top_percent": {"C 2p": 74, "Cl 3p": 14, "Zr 4d": 8, "H 1s": 1, "the rest": 1}, "shares_within_0.3_eV_of_the_conduction_band_bottom_percent": {"Zr 4d": 59, "C 2p": 25, "Cl 3p": 11, "H 1s": 1, "the rest": 5}, "shares_of_the_highest_filled_state_percent": {"C 2p": 74, "Cl 3p": 15, "Zr 4d": 9, "H 1s": 1, "the rest": 1}, "shares_of_the_lowest_empty_state_percent": {"Zr 4d": 57, "C 2p": 26, "Cl 3p": 11, "H 1s": 1, "the rest": 5}}, "ground_state": {"method": "r²SCAN+rVV10", "program": "our DFT code", "energy_above_hull_meV_per_atom": 93, "magnetic_order": "none"}, "notes_on_the_results": {"notes": ["Part of Zr 4d lies far down, among the s bands, which pull its lower mark down to −10.5 eV, and can pull its centre too, which comes out at −2.54 eV, so neither is given as a value.", "Part of Si 3p lies far down, among the s bands, which pull its lower mark down to −12.1 eV, and can pull its centre too, which comes out at −4.36 eV, so neither is given as a value.", "Part of C 2p lies far down, among the s bands, which pull its lower mark down to −9.4 eV, and can pull its centre too, which comes out at −4.30 eV, so neither is given as a value."]}, "run_times": {"this_property": ["Our DFT code, r²SCAN+rVV10 single point with density of states (78 atoms, 36 k-points, 280-point k-mesh for the density of states): 2.9 min on 16 vCPUs (AMD EPYC)."]}}